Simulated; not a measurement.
{"reaction": "MoF5(OtBu) → MoF5 + OtBu", "what": "Loss of OtBu from (tert-butoxo)pentafluoromolybdenum as a radical, in the gas", "ligands": {"OtBu": "tert-butoxo"}, "about": "Each species is calculated as one uncharged molecule in vacuum, in its lowest form found, whatever its form in a real solid, liquid or vapour. Molecules are chosen to fill series, and some have never been made.", "series": ["Loss of X from MoF5X as a radical, in the gas", "Loss of OtBu from Mo(OtBu)Z5 as a radical, in the gas"], "method": {"program": "The DFT code, in Gaussian basis sets, with all electrons and scalar relativity (X2C).", "structures": "Shapes, conformers and spins were searched with the learned potential OrbMol-v2. The lowest few of each spin were then relaxed in PBE0-D3(BJ), which also gave the harmonic vibrations. That used x2c-TZVPPall on C and H, and the energies' basis on other atoms.", "energies": "Single points on those structures, each with a search for lower electronic states, in x2c-TZVPPall (quadruple zeta from K on) with added diffuse functions, and with no counterpoise correction. Open shells are unrestricted, and so is a singlet where that lowers it. Each species has the spin that is lowest in ωB97M-V, which is the main method. ωB97M(2) is a double hybrid. Its second-order term can fail badly for a partly filled d shell, above all in the first row.", "CCSD(T)": "On restricted Hartree–Fock orbitals, in x2c-TZVPPall, plus MP2's change on going to x2c-QZVPPall with added diffuse functions. Hf to Hg instead have cc-pwCVTZ-PP and cc-pwCVQZ-PP, with core potentials. The valence is correlated, with any shells just under it, and the rest is frozen. It isn't extrapolated to a complete basis.", "thermal_terms": "An ideal gas at 1 bar, of rigid rotors with PBE0-D3(BJ)'s unscaled harmonic vibrations. The entropy of modes under about 100 cm⁻¹ is damped by Grimme's formula. Only one conformer counts, so entropies and free energies of floppy molecules are rough. All the methods share these terms, and the spin–orbit shift.", "charges_and_bond_orders": "Intrinsic charges and spin populations come from the DFT code's own form of intrinsic atomic orbitals, and bond orders are Wiberg–Mayer indices in similar orbitals.", "spin_orbit_coupling": "Its shift is that of self-consistent two-component PBE0, in a triple-zeta basis with spin–orbit core potentials on heavy atoms. A light degenerate radical has its first-order lowering instead, and a free F, Cl or Br atom has its hydride's shift plus that lowering (an atom's from the DFT code's built-in PBE atom)."}, "check_against_measurements": "This reaction counts as unchecked, as the check had too few cases like it. On 30 measured transition metals' bond enthalpies (nearly all to F, Cl or methyl, and none of them to Zr or Hf), ωB97M-V is off by a mean of 18 kJ/mol (4.8%), and passes the marks that were set beforehand.", "check_of_the_search": "Of 139 random reactions that were searched again, with 2.5 times the effort and other random starts, 0 of 263 species and 2 of 32 saddles came out over 4 kJ/mol lower. The largest fall in a barrier was 41 kJ/mol (13%). The reaction enthalpies moved by a mean of 0.1 kJ/mol (0.04%). That leaves out 1 whose repeat hadn't ended.", "doubts": ["Some of these results are doubtful; see the notes after them."], "products_less_reactants": {"enthalpy_at_298_K_kJ_per_mol": {"ωB97M-V": 259.7, "PBE0-D3(BJ)": 269.2, "r²SCAN-D4": 304.8, "ωB97M(2)": 294.4, "CCSD(T)": 292.4}, "agreement": "The 5 values agree on its sign. They span 45 kJ/mol, or 17% of ωB97M-V's.", "its_parts_kJ_per_mol": {"ωB97M-V electronic energy": 272.4, "spin–orbit shift": -2.0, "PBE0-D3(BJ) zero-point energy": -12.8, "heating to 298 K": 2.1}, "PBE0-D3(BJ)_entropy_at_298_K_J_per_mol_K": 189, "ωB97M-V_Gibbs_energy_at_1_bar_kJ_per_mol": {"298 K": 203, "500 K": 164, "700 K": 124}, "D3(BJ)_dispersion's_part_of_PBE0's_value_kJ_per_mol": 16.0}, "the_broken_bond_in_PBE0-D3(BJ)": {"ligand": "OtBu", "distances_Å": {"Mo–O": 1.779}, "bond_order": 1.21, "relaxed_force_constant_N_per_m": 538, "ligand's_intrinsic_charge_e": -0.04, "ligand's_Bader_charge_e": -0.26, "electronic_energy_to_part_the_unrelaxed_fragments_kJ_per_mol": 402, "their_relaxation_afterwards_kJ_per_mol": {"the rest": -111, "the ligand": -8}}, "ceilings_on_the_rate": {"method": "A rough ceiling, as no path was searched: the equilibrium constant, times the rate at which the two products would rejoin if every collision of hard spheres 5 Å across did so, and at most kT/h. A barrier to rejoining, a change of spin or the need to line up makes the real rate lower, perhaps by powers of ten. It's the forward rate alone, in the high-pressure limit, so a small molecule at a reactor's pressure can be far slower, and a surface far faster. The rates aren't checked against measurements, and an error of 10 kJ/mol changes one 8-fold at 300 °C. The methods share their entropies, whose error can be tenfold too, and isn't in the spread.", "200 °C": {"log10_of_the_rate_per_s": {"ωB97M-V": -8.9, "PBE0-D3(BJ)": -10.0, "r²SCAN-D4": -13.9, "ωB97M(2)": -12.8, "CCSD(T)": -12.5}, "spread_across_methods_in_powers_of_ten": 5.0, "in_ωB97M-V": {"set_by": "the products' parting", "ΔH_kJ_per_mol": 258, "log10_of_the_prefactor_of_exp(−ΔH/RT)_per_s": 19.6}}, "300 °C": {"log10_of_the_rate_per_s": {"ωB97M-V": -3.9, "PBE0-D3(BJ)": -4.8, "r²SCAN-D4": -8.0, "ωB97M(2)": -7.1, "CCSD(T)": -6.9}, "spread_across_methods_in_powers_of_ten": 4.1, "in_ωB97M-V": {"set_by": "the products' parting", "ΔH_kJ_per_mol": 257, "log10_of_the_prefactor_of_exp(−ΔH/RT)_per_s": 19.5}}, "400 °C": {"log10_of_the_rate_per_s": {"ωB97M-V": -0.4, "PBE0-D3(BJ)": -1.1, "r²SCAN-D4": -3.9, "ωB97M(2)": -3.1, "CCSD(T)": -3.0}, "spread_across_methods_in_powers_of_ten": 3.5, "in_ωB97M-V": {"set_by": "the products' parting", "ΔH_kJ_per_mol": 256, "log10_of_the_prefactor_of_exp(−ΔH/RT)_per_s": 19.5}}}, "species": [{"species": "MoF5(OtBu)", "name": "(tert-butoxo)pentafluoromolybdenum", "formula": "C4H9F5MoO", "spin": "singlet", "starts_relaxed": {"by the learned potential": 32, "by DFT, until clearly higher": 3}, "in_PBE0-D3(BJ)": {"bonds_to_the_centre": [{"ligand": "F", "count": 4, "distances_Å": {"Mo–F": 1.84}, "bond_order": 0.76, "relaxed_force_constant_N_per_m": 407, "ligand's_intrinsic_charge_e": -0.44}, {"ligand": "F", "count": 1, "distances_Å": {"Mo–F": 1.85}, "bond_order": 0.74, "relaxed_force_constant_N_per_m": 378, "ligand's_intrinsic_charge_e": -0.46}, {"ligand": "OtBu", "count": 1, "distances_Å": {"Mo–O": 1.779}, "bond_order": 1.21, "relaxed_force_constant_N_per_m": 538, "ligand's_intrinsic_charge_e": -0.04}], "angles_degrees": {"F–Mo–F": [85, 88, 89, 91, 175, 176], "F–Mo–O": [89, 93, 95, 174]}, "centre's_charge_e": {"intrinsic": 2.24, "Bader": 3.22}, "dipole_moment_D": 6.24, "highest_filled_level_eV": -9.93, "orbital_gap_eV": 5.53, "zero_point_energy_kJ_per_mol": 362.9, "entropy_at_298_K_J_per_mol_K": 497, "strongest_harmonic_infrared_bands_[cm⁻¹,km/mol]": [[706, 620], [722, 306], [1043, 387], [1052, 60], [1194, 95]], "atoms_Å": "Mo 0.000 0.000 0.000; F 1.788 0.065 -0.428; F 0.450 -0.674 1.645; F -0.440 0.800 -1.609; F -1.758 0.060 0.540; F 0.170 1.716 0.633; C 0.496 -2.360 -2.898; C -0.483 -2.593 -1.761; C -0.268 -3.933 -1.084; C -1.924 -2.393 -2.195; O -0.210 -1.589 -0.773; H 0.355 -1.370 -3.331; H 1.524 -2.448 -2.546; H 0.329 -3.108 -3.674; H -0.944 -4.049 -0.236; H -0.464 -4.733 -1.798; H 0.760 -4.026 -0.731; H -2.061 -1.403 -2.630; H -2.601 -2.503 -1.348; H -2.180 -3.143 -2.945"}}, {"species": "MoF5", "name": "molybdenum pentafluoride", "formula": "F5Mo", "spin": "doublet", "⟨S²⟩_in_ωB97M-V": 0.752, "starts_relaxed": {"by the learned potential": 16, "by DFT, until clearly higher": 6}, "in_PBE0-D3(BJ)": {"bonds_to_the_centre": [{"ligand": "F", "count": 2, "distances_Å": {"Mo–F": 1.809}, "bond_order": 0.88, "relaxed_force_constant_N_per_m": 308, "ligand's_intrinsic_charge_e": -0.41}, {"ligand": "F", "count": 2, "distances_Å": {"Mo–F": 1.863}, "bond_order": 0.75, "relaxed_force_constant_N_per_m": 431, "ligand's_intrinsic_charge_e": -0.48}, {"ligand": "F", "count": 1, "distances_Å": {"Mo–F": 1.789}, "bond_order": 0.9, "relaxed_force_constant_N_per_m": 513, "ligand's_intrinsic_charge_e": -0.38}], "angles_degrees": {"F–Mo–F": [89, 90, 91, 111, 124, 178]}, "centre's_charge_e": {"intrinsic": 2.16, "Bader": 2.9}, "centre's_intrinsic_spin_population": 0.84, "dipole_moment_D": 0.72, "highest_filled_level_eV": -8.03, "orbital_gap_eV": 3.21, "zero_point_energy_kJ_per_mol": 29.0, "entropy_at_298_K_J_per_mol_K": 363, "strongest_harmonic_infrared_bands_[cm⁻¹,km/mol]": [[218, 48], [236, 8], [660, 242], [703, 349], [776, 226]], "atoms_Å": "Mo 0.000 0.000 0.000; F -1.335 -0.711 -0.993; F 1.244 -0.888 -1.066; F 0.786 1.570 -0.342; F -1.269 0.837 1.077; F 0.437 -1.081 1.383"}}, {"species": "OtBu", "name": "tert-butoxyl radical", "formula": "C4H9O", "smiles": "CC(C)(C)[O]", "spin": "doublet", "⟨S²⟩_in_ωB97M-V": 0.754}], "notes_on_the_results": {"doubts": ["ωB97M-V's reaction energy is 33 kJ/mol below CCSD(T)'s 305 (both electronic), so the main value is unsure."]}, "run_times": ["search over shapes, conformers and spins, with the learned potential OrbMol-v2, 3 runs (6 to 20 atoms): 17 to 156 s each on 4 vCPUs (AMD EPYC, Intel Xeon).", "PBE0-D3(BJ) relaxations and vibrations, in the DFT code (20 atoms): 742 s on 8 vCPUs (AMD EPYC).", "single points in four functionals, with PBE0's charges and bond orders, in the DFT code (20 atoms): 158 s on 8 vCPUs (AMD EPYC).", "PBE0-D3(BJ) relaxations and vibrations, in the DFT code, 2 runs (6 to 14 atoms): 50 to 1,062 s each on 4 vCPUs (AMD EPYC).", "single points in four functionals, with PBE0's charges and bond orders, in the DFT code, 2 runs (6 to 14 atoms): 83 to 85 s each on 4 vCPUs (AMD EPYC).", "PBE0 single points without and with spin–orbit coupling, in the DFT code (20 atoms): 20 s on 8 vCPUs (AMD EPYC).", "CCSD(T) in a triple-zeta basis, and MP2 in a quadruple-zeta one, in the DFT code (20 atoms): 34 s on one H200.", "PBE0 single points without and with spin–orbit coupling, in the DFT code, 2 runs (6 to 14 atoms): 39 to 50 s each on 4 vCPUs (AMD EPYC).", "CCSD(T) in a triple-zeta basis, and MP2 in a quadruple-zeta one, in the DFT code (6 atoms): 428 s on 8 vCPUs (AMD EPYC).", "CCSD(T) in a triple-zeta basis, and MP2 in a quadruple-zeta one, in the DFT code (14 atoms): 158 s on 16 vCPUs (AMD EPYC).", "PBE0-D3(BJ) single points of the two unrelaxed fragments, in the DFT code (6 atoms): 27 s on 8 vCPUs (AMD EPYC)."]}